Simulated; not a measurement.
{"formula": "La4O4Se3", "space_group": "Amm2", "property": "band gap under pressure", "method": {"name": "r²SCAN, from cells of slightly less and more volume with the shape and atoms relaxed, at 0 K", "program": "dft", "known_error": "In our tests of r²SCAN on nine mostly stiff crystals without moments, the gap's dE/d ln V was on average 1.0 eV from the measured one and its dE/dP 7 meV per GPa, though a soft crystal's error per GPa can be many times that."}, "notes": ["The remaining notes are on the crystal's structure and ground state.", "The gap in r²SCAN is typically 20 to 30% too narrow, by our tests."], "caution": "Some of these results are doubtful; see the notes after them.", "values": {"gap_slope_with_pressure_meV_per_GPa": -16.1, "gap_slope_with_log_volume_eV": 1.29, "least_direct_gap_slope_with_log_volume_eV": null, "hydrostatic_bulk_modulus_GPa": 80.3}, "structure": {"cell": {"a": 8.57, "b": 4.107, "c": 13.242}, "sites": [["La", "2a", 0, 0, 0], ["La", "2b", 0.5, 0, 0.0174], ["La", "4c", 0.2368, 0, 0.6844], ["O", "2a", 0, 0, 0.5864], ["O", "2b", 0.5, 0, 0.6148], ["O", "4c", 0.2439, 0, 0.0892], ["Se", "2a", 0, 0, 0.3105], ["Se", "4c", 0.3549, 0, 0.3568]], "relaxed_in": "r²SCAN", "starting_structure": "a measured one from the Crystallography Open Database"}, "ground_state": {"method": "r²SCAN", "program": "dft", "energy_above_hull_meV_per_atom": 0, "band_gap_eV": 1.83, "magnetic_order": "none"}, "notes_on_the_results": {"notes": ["With 2% less and more volume (steps of 0.02 in ln V), and the shape and atoms relaxed, the pressure changes by +1.68 and −1.53 GPa, which is a bulk modulus of 80.3 GPa. Each 1% of volume changes a by 0.35%, b by 0.22% and c by 0.43%.", "The r²SCAN gap changes by −26 meV when squeezed and by +26 meV when stretched, so dE/d ln V is 1.29 eV and dE/dP is −16.1 meV per GPa.", "The least direct gap changes by −33 meV when squeezed and by +6 meV when stretched. Those make no single slope. The squeezed side alone gives a dE/d ln V of 1.66 eV and the stretched side 0.29, and neither counts as a result."]}, "run_times": {"this_property": ["r²SCAN relaxation in a fixed cell, 6 runs (11 atoms, 162 k-points): from 14 s (1 step) to 27 s (5 steps) on 16 vCPUs (AMD EPYC), summing to 2.2 min.", "r²SCAN single point with band energies, 3 runs (11 atoms, 48 k-points, bands at 31 k-points): 21 to 22 s each on 4 vCPUs (AMD EPYC), summing to 64 s.", "Together these used 39 vCPU-minutes."]}}